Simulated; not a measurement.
{"formula": "YMn3Al4O12", "space_group": "Im-3", "property": "vacancy", "of": {"defect": "Mn vacancy", "charge": 0}, "method": {"name": "r²SCAN+U (U = 1.7 eV on Mn) supercell, relaxed in a fixed cell", "program": "dft", "known_error": ""}, "notes": ["It is in an antiferromagnetic supercell of 80 atoms that repeats every 10.1 Å.", "With a U, the energy of elemental Mn has a shift that is fitted to measured formation enthalpies.", "In the compound the chemical potential of Mn is at most its element's, and wherever it is lower, the vacancy costs less by as much.", "Only the neutral defect was calculated, though in a crystal with a gap a charged one may cost less.", "The remaining notes are on the crystal's structure and ground state.", "In our tests on oxides, the gap in r²SCAN with a U missed measured ones by 0.5 eV on average, and was about as often too wide as too narrow.", "r²SCAN+U can choose the wrong magnetic order, or give one to a crystal that really has none."], "structure": {"cell": {"a": 7.174}, "sites": [["Y", "2a", 0, 0, 0], ["Mn", "6b", 0, 0.5, 0.5], ["Al", "8c", 0.25, 0.25, 0.25], ["O", "24g", 0, 0.181, 0.3021]], "relaxed_in": "r²SCAN+U (U = 1.7 eV on Mn)", "starting_structure": "a calculated one from the Open Quantum Materials Database"}, "values": {"formation_energy_with_its_atom_put_in_its_element_eV": 8.72, "element_as": "Mn's fitted energy", "change_of_net_moment_muB": 5.0}, "ground_state": {"method": "r²SCAN+U", "program": "dft", "energy_above_hull_meV_per_atom": 3, "magnetic_order": "antiferromagnetic"}, "notes_on_the_results": {"notes": ["Relaxing moves the nearest atoms: 4 O by between 0.21 Å inwards and 0.10 Å outwards. The distances that shorten by 0.4 Å or more, to under 3.6 Å, are 1 O–O from 2.60 to 1.51 Å and 4 Al–O from 3.59 to 3.10 Å.", "The crystal's gap in r²SCAN+U is 2.98 eV, and the vacancy leaves 1.0 empty states in it, about 0.9 eV above the valence band.", "If Mn's charge in the crystal is +3, as was assumed, its vacancy leaves three holes. A U can hold them on single atoms, so relaxations were started with them on chosen atoms, and with none chosen. In the lowest, no single atom with a U takes up much of them. Every start ended in that state. No start put a lone hole on a single anion. Other placements may be lower.", "A learned potential (PET-OMat) gave DFT its first guess. It also pushed the atoms around this vacancy to look for other minima, and the lowest that it reached in that way led DFT to the form that counts. Such a search can miss a still lower one. Three further starting structures for DFT had a new bond between two of the vacancy's anions, or one anion moved into the empty site. Those gave no clearly lower form. Also relaxed: the same site from its first guess, 0.29 eV higher (its largest move is O's 0.17 Å); the same site from a starting structure with bonded anions, 0.77 eV higher (its largest move is O's 0.74 Å and its shortest new contact is O–O at 1.36 Å); the same site from a starting structure with an anion in the empty site, 1.04 eV higher (its largest move is O's 1.91 Å, its shortest new contact is O–O at 1.39 Å and its highest filled level lies about 0.8 eV above the valence band)."]}, "run_times": {"this_property": ["The learned potential PET-OMat, relaxations of a supercell with a vacancy (79 atoms, 1 defect position): 48 s on 16 vCPUs (AMD EPYC).", "r²SCAN+U relaxation in a fixed cell, 16 runs (2×2×2 k-mesh, spin-polarised): from 35 s (80 atoms, 5 steps) to 91 s (79 atoms, 11 steps) on 16 vCPUs, summing to 16 min.", "r²SCAN+U single point (40 atoms, 16 k-points, spin-polarised): 13 s on 4 vCPUs (AMD EPYC).", "r²SCAN+U single point, 2 runs (spin-polarised): 8 s (40 atoms, 54 k-points) and 54 s (79 atoms, 3×3×3 k-mesh) on 16 vCPUs (AMD EPYC).", "Together these used 4.7 vCPU-hours.", "Its runs, timed or not, include those on the perfect crystal, but not any shared ones behind its element's energy."]}}